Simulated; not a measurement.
{"film": "CuAl2", "face": "θ-CuAl₂(101)", "precursor": "[Cu(Me-amd)]2", "co_reactants": ["AlI3", "H2"], "abbreviations": {"HMe-amd": "N,N'-dimethylacetamidine, C4H10N2", "Me-amd": "N,N'-dimethylacetamidinate, C4H9N2"}, "about": "A calculated cycle of thermal atomic layer deposition (ALD), in growth on one face of the film itself, so it says nothing of nucleation on another material. Its values are calculated, and use a measurement only where they say so. The precursor and the process may never have been tried, and volatility wasn't calculated. * marks an adsorbed species, (g) a gas and (s) a solid. Formulas show which atoms are joined, and no multiple bonds.", "caveat": "In rev-vdW-DF2's tests of this slab with Cl, CO and an adatom, a finer k-mesh than the energies' moved an energy of adsorption by up to 0.03 eV (2.5%), a wider cell (where the site was the same) by 0.01 eV (1.1%), and more held layers by 0.11 eV (10.4%), where the percentages are of those energies' mean size. By rev-vdW-DF2's static energies this ending would take up more Al even at the film's Al-poor limit, so a lone fragment here binds to a face that would probably be partly covered. The film is taken to be this form of the crystal, though it may grow in another, or be amorphous.", "series": ["Thermal ALD on θ-CuAl₂(101) with AlI3 and then H2, in which the metal's precursor changes", "Thermal ALD on θ-CuAl₂(101) from [Cu(Me-amd)]2, in which the co-reactant changes", "Thermal ALD from [Cu(Me-amd)]2 and AlI3 and then H2, in which the film or its face changes"], "conditions": "[Cu(Me-amd)]2 at 10 Pa for 2 s, then AlI3 at 100 Pa for 10 s, then H2 at 100 Pa for 10 s, each followed by 5 s in vacuum. Single Cu(Me-amd) units are in equilibrium with larger molecules, which are taken to land as such units with no barrier. Single AlI3 units are in equilibrium with larger molecules, which are taken to land as such units with no barrier.", "method": {"slab": "The slab was cut from the crystal at rev-vdW-DF2's lattice (a = 6.044, c = 4.870 Å), and is 6.3 Å thick, with its lowest 42% of atoms held and Al and Cu outermost. In rev-vdW-DF2 its surface energy is 20% above that of the lowest face that was tried, (001), at chemical potentials midway between those of the film's equilibria with its two neighbouring solids.", "dft": "Plane-wave PAW DFT in our DFT code. Each adsorbed fragment and each step was calculated alone on a slab about 11 to 14 Å wide. Learned potentials proposed poses and paths, and rev-vdW-DF2 gave the structures and the adsorbates' harmonic vibrations. r²SCAN+rVV10, optB88-vdW and RPBE are single points on those. optB88-vdW is close kin to rev-vdW-DF2, so their agreement shows little. RPBE has no dispersion, and can leave a molecule unbound on those structures, which acts as a false barrier to its landing, so its kinetics means little for bulky precursors.", "network": "The steps were listed by rule: the loss of each ligand, the scissions of small fragments, chosen transfers of H and of ligands, and the ways to volatile products. A step outside that list may be faster. A metal complex or silane that any of our cycles doses is taken only in the pose in which it lands, even where a step makes it on the face. Some have a form that is lower by 0.2 to about 2 eV, so such a step can be far too slow. A larger ligand breaks down only by the one or two routes that a rough search with the learned potential PET-MAD found easiest, and takes H in one order. That choice matters: for one Ru precursor, adding other cycles' carbon fragments cut the growth 7 to 600 times, and the precursor's own deposition thousands of times. The co-reactant by itself runs on all this cycle's steps, which depend on the precursor's ligands, so its own deposit, and whether growth counts as self-limited, can differ greatly between cycles on one face.", "rates": "Harmonic transition-state theory, on the adsorbates' own modes less a saddle's lowest, with those under 50 cm⁻¹ raised to that, and ideal gases with their full entropy. There's no tunnelling, and equivalent paths count once. Diffusion and a molecule's landing in its adsorbed state are assumed to have no barrier. An atom joins or leaves a solid, with no barrier, as a bare adatom. On a flat face a lone one usually lies well above the solid, so the last ligand may leave more easily at a real step or island. A metal atom can also do so with one of the face's O, as at a kink, and in a further run with one halogen. Either can give etching, which may or may not be real. Where DFT's layers of a compound film's own elements, or of Al or Zn, gather into islands, atoms also pass straight between those and the solids, which can speed etching as well as growth, though a step's values are a lone adatom's. Other atoms first have to leave theirs.", "simulation": "Our own mean-field rate equations, with 15 sites a nm² and nothing fitted to measurements, ran from the clean face for up to 100 cycles. Residues can go on building up for thousands, so even a growth that isn't marked as still changing may later fall, or stop. By-products never return, one with a metal, Si or B but no C or H leaves no faster than its vapour pressure in that functional allows (where it isn't also a reactant, and the calculated solids and 100 Pa of O2 can make it up; RPBE's is often many powers of ten above the others', and can give false etching), and the face keeps its structure. In a cycle, residues stay on top and block the face, and a solid that their chemical potentials favour is only noted. The precursor was also run by itself, on the steps that all its cycles on this face share, and once more with its metal's carbides, nitrides, oxides and phosphides free to grow and one atomic layer of the film within reach. Any carbon of its own can also become graphite, with no barrier, in a third such run, and in no other. In those three its own O, and its N except on a nitride, are crowded as its other fragments are. No other solid has a surface of its own, so the model can miss the growth of an oxide that ends a real window. The cycles ended sooner only where they repeated exactly, or were very slow to integrate. Any others are marked as still changing if their deposit varied by over 5% plus 0.005 atoms a nm² in the last 30, unless they swing. A swing's mean can depend on the time steps. The metal and each calculated compound of the film's two elements can grow, with no barrier to nucleation or to mixing, though a bare metal atom reaches a compound only through its pure solid, and one atomic layer of the earlier film can react in each cycle, or in the whole of a reactant's run by itself. Many windows rest on that depth. Bare foreign adatoms that are under 1e-20 a site name no solid, unless the face also holds islands of them, or bare carbon chains.", "crowding": "A fragment's binding weakens as in DFT's layers of it, or of one with the same two or more atoms other than H, and steeply beyond the densest, which a small cell can make too sharp for a large ligand. Any other, and NH3, is raised by the layer's spreading pressure times its van der Waals footprint, and if it's volatile by at most its binding. Any attraction in DFT's layers is left out, unless single atoms gather into islands. A gas with a calculated vapour pressure counts as volatile above 1e-4 Pa, a sharp switch that can itself start or stop the growth. Only this cycle's own layers lend their curves, so another cycle on this face may crowd the same fragment differently. A molecule that may lie on top of the layer takes almost no room, so one that evaporates slowly can pile up past a layer. A metal complex's saddle is raised as its reactants are, and any other by the mean of its two sides. There are no hydrogen bonds between unlike species, so NH3 and H2O are hindered too much. In 5678 of our rev-vdW-DF2 calculations of a fragment or a saddle in a layer of another, made after this rule was chosen, the mean rise was 0.52 eV, and 0.80 eV by this rule, whose mean error was 0.50 eV (77% of the rises' mean size). 40% of those layers were of O, CO, Cl or F, and 75% on pure metals. A full layer can jam, since a step's products need their whole size in it, which can give a false lack of growth. Growth can be very sensitive to those sizes: making one residue 7% smaller cut one cycle's a hundredfold, and giving fragments that differ only in H their own sizes, in place of one, moved some onsets by over 200 K, in several functionals alike. The model also assumes that H crowds only H, that bare metal atoms crowd only each other, that a co-reactant's own O, N, halogen, Si, B, Al or Zn species crowd only each other (but for O beside a halide or oxide precursor), and that all the rest crowd each other. In DFT's layers those groups do crowd each other. The assumption stands in for a real layer's defects and for reactions on top of it, so the groups' amounts can add up to more than a real face holds. One further run has a single group. Where a layer was calculated in two cells, and its lone fragment binds more strongly in the wider one than in the narrower, that gain is left out, as is any smaller repulsion."}, "checks_against_measurements": ["This model missed our pass mark against published processes (70% of each outcome right, and temperatures within 50 K, better than guessing their median and 75% in order). So did an earlier version, whose cases guided its changes. It ran at its own doses, on flat faces, and is fitted to no case, but wasn't built blind to any. Growth counted, self-limited or not, at any temperature that the paper tried, unless one foreign solid stayed favoured. The figures are rev-vdW-DF2's. Its new cases are too few for a pass. Of 6 processes that grew the metal, it grew it in 3, but all of those are just old cases with one more dose. In 6 that grew an oxide or a nitride, it grew no metal, but nothing else either. For 7 precursors, its temperatures of decomposition were a mean 219 K from the published ones (42% of the absolute temperature; +162 K with its sign), or 120 K (23%; +40 K) if their carbon can become graphite, against 85 K for guessing their median. Many of the published ones are only upper bounds, and one is disputed. On the old cases, which are no test of the changes, it grew the metal in 19 of the 24 that did (RPBE in 4, and rev-vdW-DF2 in 2 if every adsorbate crowds every other), and wrongly in 3 of the 11 that didn't. It was off by 78 K (16%; +58 K) in 18 lowest reported temperatures of growth, against 47 K for guessing, and by 267 K (50%; +255 K) in 8 of decomposition, or 126 K (24%; +37 K) with graphite, against 86 K. Temperatures outside 50 to 650 °C count as those ends, and without graphite 9 of the 15 precursors didn't decompose below 650 °C. Most of the processes that grew the metal burn the ligands of Ru, Rh or Ir, and none confirms the model's growth from a chloride, or of a silicide or an aluminide.", "The model also missed our pass mark on published processes for Co, Cu, Ni, Pt, W and four nitrides, with no silicide or aluminide among them. They were listed beforehand, but the model was then changed after runs on closely related cycles, and a few weren't calculated. In rev-vdW-DF2 it grew the metal in 13 of 15 that did (7 if every adsorbate crowds every other, and 4 in RPBE), though two of those were only a Cu precursor's own decomposition. The count stayed at 13 until more of nitrogen's steps were added, which made it 14, but that came after these results had been seen, so the gain is no test. It grew the metal in just 2 of 12 more that had been set aside as poorer tests. It grew a conducting nitride in 2 of 10 that did, and only from 450 °C. Of 28 that gave an oxide, another nitride or nothing, it wrongly grew the conductor in 11 (4 with that crowding), and nothing in 14. With O₂ or O₃ as the only co-reactant, all 12 processes of Co, Cu, Ni and W really gave oxides, but it gave the metal in 7. It was off by a mean 122 K (23% of the absolute temperature; +89 K with its sign) in 11 lowest reported temperatures of growth, most of all on the nitrides, against 79 K for guessing their median. In 11 temperatures of decomposition, many only bounds and none on Cu or Ni, it was off by 264 K (51%; +264 K), or 135 K (26%; +84 K) with graphite, against 66 K. Those figures count as 650 °C the 2 that didn't grow below that, and the 7 that didn't decompose (1 with graphite).", "Against the tabulated enthalpies of 26 whole reactions of 12 precursors (halides, carbonyls and RuO₄), for each molecule of precursor, the mean absolute error was 1.57 eV (47% of the mean size) in rev-vdW-DF2, 1.59 (47%) in r²SCAN+rVV10, 1.94 (57%) in optB88-vdW and 1.76 (52%) in RPBE. Every one was too far uphill in every method, so the methods' spread doesn't show this error. VASP repeated three of them in all but RPBE, and was a further 0.05 to 0.36 eV uphill (2% to 13% of the error). In rev-vdW-DF2, 93 differences between them of over 0.3 eV (5.1 on average) were 15% off, and 95% had the right sign. So rev-vdW-DF2 missed our pass mark (0.5 eV and 15%). For 3 that burn two precursors' ligands, the mean absolute error was 5.53 eV (8.9% of the mean size) in rev-vdW-DF2, 4.46 (7.1%) in r²SCAN+rVV10, 5.67 (9.1%) in optB88-vdW and 4.88 (7.8%) in RPBE. So rev-vdW-DF2 missed our pass mark (the same).", "Against 15 barriers of small molecules on Ru, Rh, Ir and NiAl, derived from measurements (three are those of functionals that match molecular beams, one of them RPBE), the mean absolute error was 0.41 eV (46% of the mean size) in rev-vdW-DF2, 0.50 (55%) in r²SCAN+rVV10, 0.35 (39%) in optB88-vdW and 0.16 (18%) in RPBE. On average rev-vdW-DF2 put the 7 from the gas 0.56 eV (77%) too low, the 5 splittings on the surface 0.29 eV (31%) too low and the 3 recombinations 0.28 eV (22%) too high. In rev-vdW-DF2, 29 differences between them of over 0.2 eV (0.87 on average) were 58% off, and 86% had the right sign. So rev-vdW-DF2 missed our pass mark (0.2 eV and 25%, with differences under 50% off and 85% right in sign). RPBE met it. Trends between faces are barely tested. No measured case had a halogen, a precursor or a large ligand, or was on Mo or a silicide.", "Against 9 binding energies of H, O and small molecules on Ru, Rh and Ir, derived from measurements, the mean absolute error was 0.33 eV (29% of the mean size) in rev-vdW-DF2, 0.49 (43%) in r²SCAN+rVV10, 0.33 (29%) in optB88-vdW and 0.29 (25%) in RPBE. In rev-vdW-DF2, all of them were too strong. RPBE's error is mostly that of NH₃ and two alkanes, which it binds too weakly or not at all. In rev-vdW-DF2, 7 differences between them of over 0.2 eV (0.61 on average) were 25% off, and 100% had the right sign. So rev-vdW-DF2 missed our pass mark (0.2 eV and 25%, with differences under 50% off and 85% right in sign). Trends between faces are barely tested. No measured case had a halogen, a precursor or a large ligand, or was on Mo or a compound."], "this_network": {"fragments": 72, "steps": {"with a saddle": 103, "with no saddle on their lowest proposed path": 1, "with an estimated top": 2, "dropped, since a fragment of theirs falls apart by itself": 1}, "layers": 15}, "how_steps_are_given": "Each functional's list is the reaction energy and the barrier (electronic, in eV), and log10 of the rate constant per second at 200, 300 and 400 °C. All are for the bare face, and count from reactants that lie apart, so crowding changes them. A rate is the constant times each reactant's coverage, and a landing's is for one site at its dose's pressure. The bonds and the prefactor are rev-vdW-DF2's, and the prefactor goes with the electronic barrier at 300 °C. The lists of fastest steps rank only scissions, chosen transfers and desorption, and not additions or most other reverse steps, which may be faster.", "cycle": {"simulation": "rev-vdW-DF2's at 375 °C", "outcome": "self-limited growth, off the film's composition, with solid C favoured", "its last cycle's balance for each Cu atom, to two figures, without traces but with side reactions, which an endless supply of gas can make huge": "0.5 [Cu(Me-amd)]2(g) + 1.9 AlI3(g) + 0.5 H2(g) → Cu(s) + 0.062 AlHI2(g) + 1.9 AlI(g) + 0.15 HMe-amd(g) + 0.6 CH3CHNCH3(g) + 0.25 CH2NCCH(g) + 0.093 C2H4(g) + 0.66 HCN(g) + 0.63 I2(g) + 0.096 N2(g) + 2.4 HI(g) + 0.093 I(g)", "doubt": "For its gases to leave at 375 °C, the model's crowding has to weaken their binding: I2's by at least 1.3 eV. On a real face they may stay, or react in another way.", "route": "One closed route along that cycle's net flows, for one unit of Cu. Others run beside it, so its net reaction needn't be the balance. On balance this route takes up no H2.", "net": {"reaction": "1/2 [Cu(Me-amd)]2(g) + 1/2 AlI3(g) → Cu(s) + 1/2 AlI(g) + CH3CHNCH3(g) + HCN(g) + HI(g)", "electronic energy, and free energy at 200, 300 and 400 °C with each gas at 1 bar, in eV": {"rev-vdW-DF2": [3.03, 0.86, 0.47, 0.08], "r²SCAN+rVV10": [3.32, 1.14, 0.75, 0.36], "optB88-vdW": [3.03, 0.86, 0.46, 0.07], "RPBE": [2.53, 0.36, -0.03, -0.42]}, "agreement": "The functionals disagree on the sign at 300 °C, where they differ by up to 0.78 eV, or 182% of its mean size.", "by_other_methods": {"about": "Enthalpy at 298 K, partly from measurement. The gases and the solid's free atoms are in each method, in Gaussians, with rev-vdW-DF2's vibrations. The atoms condense by their elements' measured enthalpies of sublimation (CRC Handbook, 2000), and a compound forms from its elements in rev-vdW-DF2. It has no spin–orbit coupling, whose lowering of a heavy atom would put deposition further downhill. No rate or simulation uses it. Against the tabulated enthalpies of 12 reductions of gaseous halides and oxides by H₂, the mean absolute error was 0.46 eV (20% of the mean size) in ωB97M-V, 0.55 (23%) in ωB97M(2) and 0.35 (15%) in CCSD(T). So ωB97M-V missed our pass mark (0.5 eV and 15%). On the 26 reactions by which the slabs' methods were checked, the mean absolute error was 0.72 eV (21% of the mean size) in ωB97M-V, 0.85 (25%) in ωB97M(2) and 0.32 (9.4%) in CCSD(T). On the 3 that burn ligands, the mean absolute error was 1.68 eV (2.7% of the mean size) in ωB97M-V, 1.68 (2.7%) in ωB97M(2) and 0.32 (2.1%) in CCSD(T) (on the 1 that gave a value). No scored case had Rh or Ir.", "enthalpy_at_25_°C_eV": {"CCSD(T)": 3.03, "ωB97M-V": 2.7, "ωB97M(2)": 3.01}}}, "doses": [{"dose": "[Cu(Me-amd)]2", "sum": "1/2 [Cu(Me-amd)]2(g) → Cu(s) + CH3CHNCH3(g) + HCN(g) + 1/2 H2(g)", "steps": [{"step": "[Cu(Me-amd)]2(g) → 2 Cu(Me-amd)*", "times": "1/2", "rev-vdW-DF2": [-4.99, 0.0, 3.7, 3.6, 3.6], "r²SCAN+rVV10": [-5.95, 0.0, 3.7, 3.6, 3.6], "optB88-vdW": [-4.98, 0.0, 3.7, 3.6, 3.6], "RPBE": [-2.92, 0.0, 3.7, 3.6, 3.6]}, {"step": "Cu(Me-amd)* → Cu* + Me-amd*", "rev-vdW-DF2": [0.11, 0.39, 8.1, 8.8, 9.3], "r²SCAN+rVV10": [0.29, 0.53, 6.6, 7.6, 8.3], "optB88-vdW": [0.07, 0.36, 8.4, 9.1, 9.5], "RPBE": [-0.03, 0.47, 7.3, 8.1, 8.7], "bonds_at_the_saddle": "Cu–N 2.51 Å", "log10_prefactor": 12.2}, {"step": "Me-amd* → CH3CNCH3* + CH3N*", "rev-vdW-DF2": [-0.11, 1.09, 2.1, 4.0, 5.3], "r²SCAN+rVV10": [-0.19, 1.15, 1.5, 3.5, 4.8], "optB88-vdW": [-0.18, 1.05, 2.5, 4.3, 5.6], "RPBE": [-0.02, 1.37, -0.9, 1.5, 3.2], "bonds_at_the_saddle": "C–N 2.16 Å", "log10_prefactor": 13.6}, {"step": "CH3N* → CH2N* + H*", "rev-vdW-DF2": [0.56, 1.36, 0.0, 2.2, 3.8], "r²SCAN+rVV10": [0.41, 1.42, -0.7, 1.7, 3.3], "optB88-vdW": [0.55, 1.41, -0.6, 1.8, 3.4], "RPBE": [0.98, 1.48, -1.3, 1.2, 2.9], "bonds_at_the_saddle": "C–H 1.67 Å", "log10_prefactor": 14.2}, {"step": "CH2N* → HCN* + H*", "rev-vdW-DF2": [0.42, 1.08, 3.2, 5.0, 6.2], "r²SCAN+rVV10": [0.42, 1.2, 2.0, 4.0, 5.4], "optB88-vdW": [0.47, 1.16, 2.4, 4.3, 5.6], "RPBE": [0.37, 1.04, 3.6, 5.3, 6.5], "bonds_at_the_saddle": "C–H 1.86 Å", "log10_prefactor": 14.5}, {"step": "CH3CNCH3* + H* → CH3CHNCH3*", "rev-vdW-DF2": [-0.16, 0.73, 5.5, 6.8, 7.8], "r²SCAN+rVV10": [0.03, 0.96, 3.1, 4.8, 6.0], "optB88-vdW": [-0.19, 0.75, 5.3, 6.7, 7.6], "RPBE": [-0.05, 0.73, 5.5, 6.8, 7.7], "bonds_at_the_saddle": "C–H 1.54 Å", "log10_prefactor": 13.2}, {"step": "CH3CHNCH3* → CH3CHNCH3(g)", "rev-vdW-DF2": [1.35, 1.35, 4.7, 7.0, 8.7], "r²SCAN+rVV10": [1.51, 1.51, 3.0, 5.6, 7.5], "optB88-vdW": [1.44, 1.44, 3.7, 6.3, 8.0], "RPBE": [0.28, 0.28, 13.0, 13.1, 13.1], "log10_prefactor": 18.9}, {"step": "HCN* → HCN(g)", "rev-vdW-DF2": [1.49, 1.49, 1.6, 4.3, 6.2], "r²SCAN+rVV10": [1.55, 1.55, 1.0, 3.8, 5.7], "optB88-vdW": [1.51, 1.51, 1.4, 4.1, 6.0], "RPBE": [0.63, 0.63, 10.8, 11.9, 12.7], "log10_prefactor": 17.4}, {"step": "2 H* → H2*", "times": "1/2", "rev-vdW-DF2": [0.45, 1.13, 1.8, 3.9, 5.4], "r²SCAN+rVV10": [0.78, 1.2, 1.1, 3.3, 4.8], "optB88-vdW": [0.41, 1.2, 1.1, 3.3, 4.9], "RPBE": [0.34, 1.17, 1.5, 3.6, 5.1], "bonds_at_the_saddle": "H–H 1.23 Å", "log10_prefactor": 13.9}, {"step": "H2* → H2(g)", "times": "1/2", "rev-vdW-DF2": [0.04, 0.04, 11.5, 11.4, 11.4], "r²SCAN+rVV10": [0.04, 0.04, 11.6, 11.5, 11.4], "optB88-vdW": [0.06, 0.06, 11.4, 11.3, 11.3], "RPBE": [-0.01, 0.0, 12.1, 11.9, 11.7], "log10_prefactor": 11.8}, {"step": "Cu* → Cu(s)", "reaction_energy_eV": {"rev-vdW-DF2": 0.0, "r²SCAN+rVV10": 0.02, "optB88-vdW": -0.02, "RPBE": 0.13}}]}, {"dose": "AlI3", "sum": "1/2 AlI3(g) → 1/2 AlI(g) + I*", "steps": [{"step": "AlI3(g) → AlI3*", "times": "1/2", "rev-vdW-DF2": [-1.94, 0.0, 4.6, 4.6, 4.5], "r²SCAN+rVV10": [-2.15, 0.0, 4.4, 4.6, 4.5], "optB88-vdW": [-1.97, 0.0, 4.6, 4.6, 4.5], "RPBE": [-0.91, 0.0, 4.6, 4.6, 4.5]}, {"step": "AlI3* → AlI2* + I*", "times": "1/2", "rev-vdW-DF2": [-0.1, 0.01, 12.2, 12.2, 12.2], "r²SCAN+rVV10": [-0.15, 0.0, 12.5, 12.4, 12.4], "optB88-vdW": [-0.08, 0.0, 12.3, 12.3, 12.3], "RPBE": [-0.17, 0.04, 11.9, 12.0, 12.0], "bonds_at_the_saddle": "Al–I 3.05 Å", "log10_prefactor": 12.3}, {"step": "AlI2* → AlI* + I*", "times": "1/2", "rev-vdW-DF2": [-0.23, 0.24, 9.9, 10.4, 10.7], "r²SCAN+rVV10": [-0.34, 0.19, 10.5, 10.9, 11.1], "optB88-vdW": [-0.15, 0.27, 9.6, 10.1, 10.5], "RPBE": [-0.32, 0.3, 9.3, 9.9, 10.3], "bonds_at_the_saddle": "Al–I 3.60 Å", "log10_prefactor": 12.5}, {"step": "AlI* → AlI(g)", "times": "1/2", "rev-vdW-DF2": [2.01, 2.01, -4.6, -1.1, 1.4], "r²SCAN+rVV10": [2.5, 2.5, -9.8, -5.3, -2.2], "optB88-vdW": [1.91, 1.91, -3.6, -0.2, 2.2], "RPBE": [1.74, 1.74, -1.8, 1.3, 3.4], "log10_prefactor": 16.6}]}, {"dose": "H2", "sum": "1/2 H2(g) + I* → HI(g)", "steps": [{"step": "H2(g) → H2*", "times": "1/2", "rev-vdW-DF2": [-0.04, 0.0, 5.8, 5.7, 5.7], "r²SCAN+rVV10": [-0.04, 0.0, 5.8, 5.7, 5.7], "optB88-vdW": [-0.06, 0.0, 5.8, 5.7, 5.7], "RPBE": [0.01, 0.01, 5.8, 5.7, 5.7]}, {"step": "H2* → 2 H*", "times": "1/2", "rev-vdW-DF2": [-0.45, 0.68, 3.5, 4.6, 5.3], "r²SCAN+rVV10": [-0.78, 0.42, 6.2, 6.8, 7.3], "optB88-vdW": [-0.41, 0.79, 2.3, 3.6, 4.5], "RPBE": [-0.34, 0.83, 2.0, 3.3, 4.3], "bonds_at_the_saddle": "H–H 1.23 Å", "log10_prefactor": 10.6}, {"step": "H* + I* → HI*", "rev-vdW-DF2": [1.68, 1.75, -4.6, -1.3, 1.0], "r²SCAN+rVV10": [2.04, 2.09, -8.2, -4.3, -1.5], "optB88-vdW": [1.67, 1.74, -4.5, -1.2, 1.1], "RPBE": [1.61, 1.64, -3.4, -0.3, 1.8], "bonds_at_the_saddle": "I–H 1.64 Å", "log10_prefactor": 14.1}, {"step": "HI* → HI(g)", "rev-vdW-DF2": [0.3, 0.3, 11.7, 12.1, 12.3], "r²SCAN+rVV10": [0.29, 0.29, 11.8, 12.1, 12.4], "optB88-vdW": [0.34, 0.34, 11.3, 11.7, 12.0], "RPBE": [-0.07, 0.0, 13.0, 13.1, 13.1], "log10_prefactor": 14.7}]}]}, "competing_reactions": {"fastest_steps_of_each_reactant_and_ligand": {"Cu(Me-amd)*": [{"step": "Cu(Me-amd)* → Cu* + Me-amd*", "values": "as above"}, {"step": "Cu(Me-amd)* + H* → Cu* + HMe-amd*", "rev-vdW-DF2": [0.56, 1.31, -0.6, 1.8, 3.5], "r²SCAN+rVV10": [0.71, 1.47, -2.3, 0.4, 2.3], "optB88-vdW": [0.58, 1.37, -1.2, 1.3, 3.1], "RPBE": [0.3, 1.28, -0.2, 2.1, 3.8], "bonds_at_the_saddle": "Cu–N 2.12 Å, N–H 1.40 Å", "log10_prefactor": 13.4}, {"step": "Cu(Me-amd)* → Cu(CH3NC(CH2)NCH3)* + H*", "rev-vdW-DF2": [0.66, 1.43, -1.8, 0.5, 2.1], "r²SCAN+rVV10": [0.71, 1.56, -3.3, -0.7, 1.1], "optB88-vdW": [0.63, 1.43, -1.8, 0.5, 2.1], "RPBE": [0.91, 1.77, -5.5, -2.5, -0.4], "bonds_at_the_saddle": "C–H 1.75 Å", "log10_prefactor": 13.0}, {"step": "Cu(Me-amd)* → Cu(Me-amd)(g)", "rev-vdW-DF2": [4.76, 4.76, -30.2, -21.6, -15.6], "r²SCAN+rVV10": [5.46, 5.46, -37.7, -27.8, -20.8], "optB88-vdW": [4.77, 4.77, -30.3, -21.7, -15.6], "RPBE": [3.41, 3.41, -15.8, -9.7, -5.5], "log10_prefactor": 20.3}], "AlI3*": [{"step": "AlI3* → AlI2* + I*", "values": "as above"}, {"step": "AlI3* → AlI3(g)", "rev-vdW-DF2": [1.94, 1.94, -3.1, 0.4, 2.7], "r²SCAN+rVV10": [2.15, 2.15, -5.3, -1.5, 1.1], "optB88-vdW": [1.97, 1.97, -3.4, 0.1, 2.5], "RPBE": [0.91, 0.91, 7.9, 9.4, 10.4], "log10_prefactor": 17.4}], "H2*": [{"step": "H2* → H2(g)", "values": "as above"}, {"step": "H2* → 2 H*", "values": "as above"}], "Me-amd*": [{"step": "Me-amd* → CH3CNCH3* + CH3N*", "values": "as above"}, {"step": "Me-amd* → CH3NC(CH2)NCH3* + H*", "rev-vdW-DF2": [0.53, 1.31, 0.3, 2.4, 3.9], "r²SCAN+rVV10": [0.5, 1.2, 1.5, 3.4, 4.7], "optB88-vdW": [0.52, 1.36, -0.2, 2.0, 3.5], "RPBE": [0.84, 1.7, -3.8, -1.0, 1.0], "bonds_at_the_saddle": "C–H 1.74 Å", "log10_prefactor": 13.9}]}, "the_precursor_alone": {"about": "One dose and purge of the precursor on the clean face at 400 °C, in rev-vdW-DF2's simulation.", "gases_given_off_less_taken_up_per_nm2": {"HCN(g)": 94, "CH3CHNCH3(g)": 94, "[Cu(Me-amd)]2(g)": -64, "H2(g)": 41, "HMe-amd(g)": 29, "C2H2(g)": 2.1, "C2H4(g)": 2.0}, "left_on_each_nm2": {"Cu*": 6.5, "N*": 4.1, "CH3NC(CH)N*": 1.6, "C*": 1.2, "CHCN*": 0.13}, "one_of_its_routes": "[Cu(Me-amd)]2(g) → 2 Cu(s) + HMe-amd(g) + CH3CHNCH3(g) + HCN(g)", "steps": [{"step": "[Cu(Me-amd)]2(g) → 2 Cu(Me-amd)*", "values": "as above"}, {"step": "Cu(Me-amd)* → Cu* + Me-amd*", "times": "2", "values": "as above"}, {"step": "Me-amd* → CH3CNCH3* + CH3N*", "values": "as above"}, {"step": "CH3N* → CH2N* + H*", "values": "as above"}, {"step": "CH2N* → HCN* + H*", "values": "as above"}, {"step": "Me-amd* + H* → HMe-amd*", "rev-vdW-DF2": [0.45, 1.18, 0.9, 3.1, 4.6], "r²SCAN+rVV10": [0.42, 1.29, -0.2, 2.1, 3.8], "optB88-vdW": [0.51, 1.27, 0.0, 2.3, 3.9], "RPBE": [0.33, 1.35, -0.8, 1.6, 3.4], "bonds_at_the_saddle": "N–H 1.41 Å", "log10_prefactor": 13.5}, {"step": "HMe-amd* → HMe-amd(g)", "rev-vdW-DF2": [1.49, 1.49, 2.8, 5.4, 7.1], "r²SCAN+rVV10": [1.78, 1.78, -0.2, 2.9, 5.0], "optB88-vdW": [1.54, 1.54, 2.3, 4.9, 6.8], "RPBE": [0.5, 0.5, 13.0, 13.1, 13.1], "log10_prefactor": 18.5}, {"step": "CH3CNCH3* + H* → CH3CHNCH3*", "values": "as above"}, {"step": "CH3CHNCH3* → CH3CHNCH3(g)", "values": "as above"}, {"step": "HCN* → HCN(g)", "values": "as above"}, {"step": "Cu* → Cu(s)", "times": "2", "values": "as above"}]}, "by_thermodynamics": {"about": "Each reactant's most favourable overall reaction by itself or with the film, whatever its rate, among the calculated solids and this network's gases, by rev-vdW-DF2's free energy at 300 °C.", "[Cu(Me-amd)]2": {"reaction": "50/3 CuAl2(s) + [Cu(Me-amd)]2(g) → 8/3 Al4C3(s) + 56/3 CuAl(s) + 4 AlN(s) + 9 H2(g)", "electronic energy, and free energy at 200, 300 and 400 °C with each gas at 1 bar, in eV": {"rev-vdW-DF2": [-14.93, -20.02, -20.63, -21.26], "r²SCAN+rVV10": [-17.41, -22.5, -23.11, -23.74], "optB88-vdW": [-17.39, -22.48, -23.1, -23.72], "RPBE": [-9.84, -14.93, -15.54, -16.17]}, "agreement": "The functionals agree on the sign at 300 °C, where they differ by up to 7.57 eV, or 37% of its mean size."}, "AlI3": "none", "H2": "none"}, "decomposition_in_the_gas": {"method": "Single points in Gaussian bases in our DFT code, on PBE0-D3(BJ) structures, for the single steps that a search with the learned potential OrbMol-v2 found likeliest. Saddles have transition-state theory's rates, and bonds that break without one a ceiling, from rejoining at every collision. The rates are for 10 Pa of the vapour in 100 Pa of N2, and are forward ones alone, so less is lost where the products rejoin. Surfaces, chains and routes of several steps aren't counted, and can be far faster. Against 5 measured rates of silanes' and aluminium alkyls' eliminations at high pressure, the rates were off by a mean factor of 18.1 in ωB97M-V, 19.8 in PBE0-D3(BJ) and 86.0 in r²SCAN-D4. As free-energy barriers, in ωB97M-V, 8 differences between them of over 0.2 eV (0.68 on average) were 29% off, and 100% had the right sign. So ωB97M-V missed our pass mark (tenfold, with differences under 50% off and 85% right in sign). No transition metal's rate was checked, nor the slowing at low pressure. These rates aren't in the simulation.", "[Cu(Me-amd)]2": {"fastest_at_400_°C": "Cu(Me-amd) → CuH + CH3NC(CH3)NCH2", "doubts": ["These are the rates of the route through single Cu(Me-amd) alone, and neither the vapour's rate nor a ceiling on it: at 300 °C it's mostly oligomers, which may decompose far faster by themselves."], "log10 of the calculated channels' forward rate per second at 200, 300 and 400 °C": {"ωB97M-V": [-14.0, -7.5, -3.3], "PBE0-D3(BJ)": [-16.1, -9.0, -4.3], "r²SCAN-D4": [-18.1, -10.8, -6.0], "ωB97M(2)": [-18.1, -10.6, -5.7], "CCSD(T)": [-17.8, -10.3, -5.5]}, "notes_on_the_results": {"doubts": ["The splitting of Cu2(Me-amd)2 isn't counted as decomposition. In ωB97M-V, under 0.1% of the formula units in 10 Pa are single Cu(Me-amd) at 100 °C, and under 0.1% at 400 °C. The total lacks their reactions with each other, and the oligomers' own channels."]}}, "AlI3": {"fastest_at_400_°C": "AlI3 → AlI2 + I", "log10 of a ceiling on the calculated channels' forward rate per second at 200, 300 and 400 °C": {"ωB97M-V": [-21.0, -15.3, -11.3], "PBE0-D3(BJ)": [-20.9, -15.2, -11.2], "r²SCAN-D4": [-20.4, -14.8, -10.9], "ωB97M(2)": [-22.0, -16.1, -12.0], "CCSD(T)": [-21.9, -16.1, -12.0]}, "notes_on_the_results": {"doubts": ["The splitting of Al2I6 isn't counted as decomposition. In ωB97M-V, 14.1% of the formula units in 10 Pa are single AlI3 at 100 °C, and 100% at 400 °C. The total lacks their reactions with each other, and the oligomers' own channels."]}}, "H2": {"fastest_at_400_°C": "H2 → 2 H", "log10 of a ceiling on the calculated channels' forward rate per second at 200, 300 and 400 °C": {"ωB97M-V": [-39.8, -31.6, -25.8], "PBE0-D3(BJ)": [-38.0, -30.1, -24.5], "r²SCAN-D4": [-39.4, -31.3, -25.6], "ωB97M(2)": [-39.8, -31.6, -25.8], "CCSD(T)": [-40.2, -31.9, -26.1]}}}}, "simulated_growth": {"about": "Simulated every 25 °C. Growth is the metal's atoms a nm² in the last cycle, and counts from 0.15. It's unlimited, as in chemical vapour deposition, if it's over 30 or if a dose of the precursor by itself still deposits over a quarter as much after 200 to 1,900 s of it, on the shared steps, which lack any traps or routes that this cycle's add. That deposit may then still be changing, by tenfold or more. What one reactant deposits otherwise is named at about that share, and etching is a net loss of the metal. Such rates assume an endless supply of gas. Self-limited growth needn't be saturated, since the cycle may clear the residues that stop a reactant by itself. A window is where growth is self-limited, the metal's share of the deposit is within 9 at.% of the film's, the precursor doesn't go on depositing with its residues, and no foreign solid is named. One is named only if it's favoured at the end of every dose (in unlimited growth, of the precursor's), among the elements and the incomplete set of compounds, nearly all binary, that were calculated. The face also has to hold over one atom a nm² of each of its foreign elements, even if only in whole ligands, so a solid may be favoured within a window too. Of several, the one that gains most for each of its atoms is named, though another may be more stable. All four functionals put every checked deposition from a halide, a carbonyl or RuO4 too far uphill, by about half of its enthalpy's mean size, so a lack of growth, or etching, may be false even where they agree.", "doubt": "Any metal from the precursor by itself grows at this compound face's rates, though it would soon cover the face, so such growth may be false. As the precursor lands, a ligand already lets go of much of its hold on the metal, so its binding includes that, and its first barriers aren't those of the whole molecule. Whether a search finds such a form is partly chance, and can make similar precursors' binding differ by over 2 eV. The precursor's carbon has no sink in the model's main runs, so any that stays shuts the face, and limits the growth by assumption. A lack of deposition by the precursor alone, or a window's upper end, is therefore no sign that it's stable. In the other limit, if its carbon can also become graphite with no barrier, which may be too easy, the precursor alone first goes on depositing at 400 °C in rev-vdW-DF2. Only bare C atoms and chains become graphite, so any other fragments can jam the face, and delay that by over 100 K. Growth counts as self-limited at 325 °C in RPBE, though it's unlimited at a lower temperature. Only thresholds tell the two apart, so it may still rise in step with the dose. Up to 400 °C the film is etched as CuI in only some functionals (375 to 400 °C in RPBE), so that may be their error. At 375 °C that gas's vapour pressure is about 1e-5 Pa in rev-vdW-DF2, 1e-8 Pa in r²SCAN+rVV10, 1e-5 Pa in optB88-vdW and 1e2 Pa in RPBE. Near or below the simulated amounts of Cu*, Me-amd*, C*, I* and N*, DFT's layers rebuild the face or react, so their saturation is unsure, and a real face may go on reacting.", "rev-vdW-DF2": {"outcomes": {"50 to 100 °C": "no growth of CuAl2, with solid C favoured", "125 to 150 °C": "self-limited growth, off the film's composition, with solid C favoured", "175 to 350 °C": "no growth of CuAl2, with solid C favoured", "375 to 400 °C": "self-limited growth, off the film's composition, with solid C favoured", "425 °C": "self-limited growth, off the film's composition", "450 to 650 °C": "unlimited growth, off the film's composition, with solid C favoured"}, "°C": [100, 150, 200, 250, 300, 350, 400], "Cu in a cycle": [0.12, 0.56, 0.0063, 0, 0.014, 0.059, 14], "Al in a cycle": [0, 0, 0, 0, 0, 0, 0], "Cu from the precursor alone, with no sink for its carbon": [0.026, 0, 0, 0, 0, 0.02, 0.31], "Cu from the precursor alone, if its residues can form solids, and its carbon graphite, with no barrier": [0.026, 0, 0, 0, 0, 0.017, 0.19], "still_changing_in_the_last_cycle": "150 to 175 °C", "earlier_cycles_that_did_grow_where_the_last_doesn't,_if_ten_or_more": {"100 °C": 19, "175 °C": 27, "200 °C": 11}, "C left in broken ligands by its first dose": [0.63, 7.9, 9.2, 9.8, 12, 12, 6.2], "at_100_°C_where_the_cycles_give_no_growth": {"left_on_each_nm2": {"Cu*": 6.5, "I*": 6.4, "CH3N*": 5.7, "CH3NC(CH)N*": 0.53}, "most_limiting_step": "H2* → 2 H*, in the dose and purge of H2. Its barrier on the bare face is 0.68 eV. Made ten times faster both ways, it raises the growth a few cycles later from 0.12 to 0.23, the most of 9 tried that pile up no residue. Over the last 20 of 200 more cycles the mean growth is 0.2 with that haste, and 0.12 without."}}, "r²SCAN+rVV10": {"outcomes": {"50 °C": "no growth of CuAl2, with solid C favoured", "75 to 125 °C": "self-limited growth, off the film's composition, with solid C favoured", "150 to 275 °C": "no growth of CuAl2, with solid C favoured", "300 to 375 °C": "no growth of CuAl2, with solid AlN favoured", "400 to 425 °C": "self-limited growth, off the film's composition, with solid AlN favoured", "450 to 475 °C": "unlimited growth, off the film's composition, with solid C favoured", "500 to 600 °C": "unlimited growth, off the film's composition, with solid C favoured; a dose converts or removes nearly all of the main solid within reach, so the amounts may depend on that assumed depth", "625 to 650 °C": "unlimited growth, off the film's composition, with solid C favoured"}, "°C": [100, 150, 200, 250, 300, 350, 400], "Cu in a cycle": [1.1, 0.064, 0, 0, 0.019, 0.03, 0.25], "Al in a cycle": [0, 0, 0, 0, -0.0055, 0, 0], "Cu from the precursor alone, with no sink for its carbon": [0, 0.015, 0, 0, 0, 0, 0.019], "Cu from the precursor alone, if its residues can form solids, and its carbon graphite, with no barrier": [0, 0.015, 0, 0, 0, 0, 0.0078], "still_changing_in_the_last_cycle": "125 to 150 °C", "earlier_cycles_that_did_grow_where_the_last_doesn't,_if_ten_or_more": {"50 °C": 12, "150 °C": 23, "375 °C": 14}, "C left in broken ligands by its first dose": [1.1, 10, 12, 12, 12, 12, 11], "at_50_°C_where_the_cycles_give_no_growth": {"left_on_each_nm2": {"Cu*": 6.5, "I*": 6.4, "H*": 4.3, "Me-amd*": 3.8}, "most_limiting_step": "Me-amd* + H* → HMe-amd*, in the dose and purge of [Cu(Me-amd)]2. Its barrier on the bare face is 1.29 eV. Made ten times faster both ways, it raises the growth a few cycles later from 0.087 to 0.39, the most of 4 tried that pile up no residue. Over the last 20 of 200 more cycles the mean growth is 0.38 with that haste, and 0.087 without."}}, "optB88-vdW": {"outcomes": {"50 °C": "no growth of CuAl2, with solid AlN favoured", "75 to 125 °C": "no growth of CuAl2, with solid C favoured", "150 °C": "unlimited growth, off the film's composition, with solid C favoured", "175 to 350 °C": "no growth of CuAl2, with solid C favoured", "375 °C": "unlimited growth, off the film's composition, with solid C favoured", "400 °C": "unlimited growth, off the film's composition", "425 to 650 °C": "unlimited growth, off the film's composition, with solid C favoured"}, "°C": [100, 150, 200, 250, 300, 350, 400], "Cu in a cycle": [0.022, 0.6, 0, 0, 0, 0.11, 0.79], "Al in a cycle": [0, 0, 0, 0, 0, 0, 0], "Cu from the precursor alone, with no sink for its carbon": [0.0052, 0.16, 0, 0, 0.01, 0.029, 0.4], "Cu from the precursor alone, if its residues can form solids, and its carbon graphite, with no barrier": [0.0052, 0.16, 0, 0, 0.0099, 0.03, 0.31], "still_changing_in_the_last_cycle": "175 and 350 °C", "earlier_cycles_that_did_grow_where_the_last_doesn't,_if_ten_or_more": {"100 °C": 10, "125 °C": 31, "175 °C": 78, "200 °C": 19, "225 °C": 13, "325 °C": 15, "350 °C": 80}, "C left in broken ligands by its first dose": [0.48, 9.4, 7.6, 4.3, 7.1, 12, 4.3], "at_125_°C_where_the_cycles_give_no_growth": {"left_on_each_nm2": {"CH3N*": 6.5, "Cu*": 6.5, "I*": 6.4, "CH3NC(CH)N*": 0.36}, "most_limiting_step": "Me-amd* + H* → HMe-amd*, in the dose and purge of [Cu(Me-amd)]2. Its barrier on the bare face is 1.27 eV. Made ten times faster both ways, it raises the growth a few cycles later from 0.088 to 0.23, the most of 8 tried that pile up no residue. Over the last 20 of 200 more cycles the mean growth is 0.22 with that haste, and 0.087 without."}}, "RPBE": {"outcomes": {"50 °C": "no growth of CuAl2, with solid AlN favoured", "75 to 175 °C": "no growth of CuAl2, with solid C favoured", "200 to 225 °C": "self-limited growth, off the film's composition, with solid C favoured", "250 to 300 °C": "unlimited growth, off the film's composition, with solid C favoured", "325 °C": "self-limited growth, off the film's composition", "350 °C": "unlimited growth, off the film's composition, with solid C favoured", "375 °C": "etching", "400 to 650 °C": "etching; a dose converts or removes nearly all of the main solid within reach, so the amounts may depend on that assumed depth"}, "°C": [100, 150, 200, 250, 300, 350, 400], "Cu in a cycle": [0.03, 0, 0.15, 2.1, 2.8, 1.9, -3.0], "Al in a cycle": [-0.0098, 0, 0, 0, 0, 0, -6.0], "Cu from the precursor alone, with no sink for its carbon": [0, 0.018, 0.023, 0.66, 0.82, 0.59, 1.1], "Cu from the precursor alone, if its residues can form solids, and its carbon graphite, with no barrier": [0, 0.018, 0.023, 0.66, 0.82, 0.34, 0.23], "still_changing_in_the_last_cycle": "100 and 275 to 375 °C", "earlier_cycles_that_did_grow_where_the_last_doesn't,_if_ten_or_more": {"125 °C": 17}, "C left in broken ligands by its first dose": [0, 0.29, 4.4, 4.6, 0.53, 0.042, 0.09], "at_175_°C_where_the_cycles_give_no_growth": {"left_on_each_nm2": {"Cu*": 6.5, "I*": 2.3, "Cu(Me-amd)*": 2.1, "CuI*": 1.9}, "most_limiting_step": "None was confirmed. Making Me-amd* → CH3CNCH3* + CH3N* ten times faster both ways raises the growth a few cycles later from 0.024 to 0.16, the most of 11 tried that pile up no residue, but that gain fades. Over the last 20 of 200 more cycles the mean growth is 0.021 with that haste, and 0.022 without. No other step was followed so long."}}, "rev-vdW-DF2, if every adsorbate crowds every other": {"50 to 75 °C": "no growth of CuAl2, with solid AlN favoured", "100 to 175 °C": "no growth of CuAl2, with solid C favoured", "200 to 225 °C": "self-limited growth, off the film's composition, with solid C favoured", "250 to 300 °C": "unlimited growth, off the film's composition, with solid C favoured", "325 °C": "self-limited growth, off the film's composition, with solid AlN favoured", "350 °C": "unlimited growth, off the film's composition, with solid AlN favoured", "375 to 425 °C": "self-limited growth, off the film's composition, with solid AlN favoured", "450 °C": "unlimited growth, off the film's composition, with solid AlN favoured", "475 to 650 °C": "unlimited growth, off the film's composition, with solid C favoured"}, "rev-vdW-DF2, if a metal atom can join or leave the film with one halogen, as at a kink": {"50 to 100 °C": "no growth of CuAl2, with solid C favoured", "125 to 150 °C": "self-limited growth, off the film's composition, with solid C favoured", "175 to 350 °C": "no growth of CuAl2, with solid C favoured", "375 to 400 °C": "self-limited growth, off the film's composition, with solid C favoured", "425 °C": "self-limited growth, off the film's composition", "450 to 650 °C": "unlimited growth, off the film's composition, with solid C favoured"}}, "one_simulated_cycle": {"about": "Cycle 100 of rev-vdW-DF2's simulation at 375 °C, on each nm². Only the largest amounts are given.", "doses": [{"dose": "[Cu(Me-amd)]2", "gases_given_off_less_taken_up": {"HCN(g)": 0.16, "H2(g)": 0.16, "CH3CHNCH3(g)": 0.15, "[Cu(Me-amd)]2(g)": -0.13, "HMe-amd(g)": 0.038, "C2H4(g)": 0.023, "N2(g)": 0.013}, "left_after_its_purge": {"Cu*": 6.5, "N*": 5.8, "I*": 3.8, "CH3NC(CH)N*": 2.2, "CuI*": 0.41}, "change_in_solids": {"Cu(s)": 0.25}}, {"dose": "AlI3", "gases_given_off_less_taken_up": {"AlI3(g)": -0.48, "AlI(g)": 0.47, "I2(g)": 0.15, "CH2NCCH(g)": 0.028, "I(g)": 0.022, "AlHI2(g)": 0.015, "HI(g)": 0.012}, "left_after_its_purge": {"Cu*": 6.5, "N*": 5.8, "I*": 4.4, "CH3NC(CH)N*": 2.1, "CuI*": 0.37}, "change_in_solids": {"Cu(s)": 0.039}}, {"dose": "H2", "gases_given_off_less_taken_up": {"HI(g)": 0.59, "H2(g)": -0.28, "CH2NCCH(g)": 0.028, "N2(g)": 0.0053}, "left_after_its_purge": {"Cu*": 6.5, "N*": 5.8, "I*": 3.8, "CH3NC(CH)N*": 2.1, "CuI*": 0.41}, "change_in_solids": {"Cu(s)": -0.039}}]}, "simulated_window_up_to_400_°C": {"rev-vdW-DF2": "none", "r²SCAN+rVV10": "none", "optB88-vdW": "none", "RPBE": "none", "agreement": "No functional has one.", "rev-vdW-DF2, if every adsorbate crowds every other": "none", "rev-vdW-DF2, if a metal atom can join or leave the film with one halogen, as at a kink": "none", "self-limited growth, without the window's other conditions": {"rev-vdW-DF2": "125 to 150 and 375 to 400 °C", "r²SCAN+rVV10": "75 to 125 and 400 °C", "optB88-vdW": "none", "RPBE": "200 to 225 and 325 °C"}}}